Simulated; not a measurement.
{"formula": "LiCaPdF6", "space_group": "P4_2nm", "property": "effective masses", "method": {"name": "r²SCAN without spin–orbit coupling or phonons, as the bare bands' conductivity masses, averaged over each edge's carriers at 300 K", "program": "The DFT code and BoltzTraP2 26.3.1"}, "notes": ["A carrier's mass is the harmonic mean over directions.", "The distance to the next band is the least at one k-point, among the states within 0.1 eV of the edge.", "A density-of-states mass is that of one band with both spins which would hold as many carriers.", "The moments are held in their order, which a real crystal may have lost at 300 K. Another order, even of nearly the same energy, can halve or double a heavy mass.", "Values are capped at 50 mₑ. A heavier mass is only rough, and the interpolation's noise can make it far too light.", "The remaining notes are on the crystal's structure and ground state.", "r²SCAN can choose the wrong magnetic order, or give one to a crystal that really has none."], "caution": "Some of these results are doubtful; see the notes after them.", "structure": {"cell": {"a": 4.852, "c": 9.979}, "sites": [["Li", "2a", 0, 0, 0], ["Ca", "2a", 0, 0, 0.3482], ["Pd", "2a", 0, 0, 0.6777], ["F", "4c", 0.1818, 0.1818, 0.8451], ["F", "4c", 0.2061, 0.2061, 0.5235], ["F", "4c", 0.2184, 0.2184, 0.1744]], "relaxed_in": "r²SCAN", "starting_structure": "a calculated one from the Alexandria database"}, "values": {"electron_mass_mₑ": 5.2, "electron_masses_by_direction_mₑ": {"in the ab plane": 3.6, "along c": "over 50"}, "electron_density_of_states_mass_mₑ": 6.6, "effective_density_of_conduction_states_at_300_K_per_cm3": 4.3e+20, "conduction_bottom_at": "A", "distance_to_the_next_conduction_band_of_its_spin_eV": 0.0, "distance_to_the_conduction_bottom_of_the_other_spin_eV": 0.55, "hole_mass_mₑ": "over 50", "hole_masses_by_direction_mₑ": {"in the ab plane": "over 50", "along c": "over 50"}, "hole_density_of_states_mass_mₑ": 32, "effective_density_of_valence_states_at_300_K_per_cm3": 4.6e+21, "valence_top_at": "M", "distance_to_the_next_valence_band_of_its_spin_eV": 0.0, "distance_to_the_valence_top_of_the_other_spin_eV": 1.0}, "ground_state": {"method": "r²SCAN", "program": "dft", "energy_above_hull_meV_per_atom": 69, "magnetic_order": "ferromagnetic", "kind_of_order_is_decided_in_this_method": false}, "notes_on_the_results": {"notes": ["Electrons, whose edge lies at A: 3.56 mₑ in the ab plane and 91 along c, with a harmonic mean of 5.24. Their density-of-states mass, that of one band with both spins which would hold as many carriers as all their valleys do, is 6.64 mₑ. At the edge's own wavevector, the next band of its spin lies 0.03 eV higher. Among the states within 0.1 eV of the edge, that vertical distance falls to zero. The other spin's edge lies about 0.55 eV higher.", "The valence band comes within 0.02 eV of its top at A too.", "Holes, whose edge lies at M: 130 mₑ in the ab plane and 650 along c, with a harmonic mean of 180. Their band comes within 0.02 eV of that edge at A, where the gap counts as direct. Their density-of-states mass, that of one band with both spins which would hold as many carriers as all their valleys do, is 32.1 mₑ. Two bands of one spin meet at the edge, to within 5 meV. The other spin's edge lies about 1.00 eV lower.", "The gap of these bands, 0.91 eV, is well under HSE06's, 2.63, so their edges may be other states than the real ones, or have other shapes.", "The remaining notes are on the crystal's structure and ground state.", "The magnetic order is undecided, since the lowest states are too close to rank with confidence.", "Without a U, the gap in r²SCAN of a compound with moments on an open d shell can be several times too narrow."], "on_the_method": {"known_error": "We have no test on magnets or on bands as narrow as its electrons' and holes', whose masses depend strongly on the functional, and whose real carriers often hop as small polarons."}}, "run_times": {"this_property": ["r²SCAN single point with band energies, 6 runs (18 atoms, 200 k-points, spin-polarised): from 14 s (bands at 75 k-points) to 1.7 min (bands at 164 k-points) on 16 vCPUs, summing to 5.9 min.", "BoltzTraP2, band interpolation and Boltzmann transport (18 atoms, 4 bands, 239 irreducible k-points): 3 s on 4 vCPUs (Intel Xeon).", "Together these used 95 vCPU-minutes."]}}